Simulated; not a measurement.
{"fragment": "SiClCH2CHCH2", "formula": "SiC3H5Cl", "face": "NiSi₂(111)", "about": "Part of a network of reactions for the thermal atomic layer deposition of NiSi2 on itself. The slab was cut from the crystal at rev-vdW-DF2's lattice (a = 5.437 Å), and is 10.9 Å thick, with its lowest 50% of atoms held and Si outermost. In rev-vdW-DF2 it had the lowest surface energy of 18 endings of 9 low-index faces that aren't polar, each in its smallest cell, at chemical potentials midway between those of the film's equilibria with its two neighbouring solids. In rev-vdW-DF2's tests of this slab with Cl, CO and an adatom, a finer k-mesh than the energies' moved an energy of adsorption by up to 0.02 eV (2.5%), a wider cell (where the site was the same) by 0.009 eV (1.1%), and more held layers by 0.01 eV (1.2%), where the percentages are of those energies' mean size.", "method": "Plane-wave PAW DFT. rev-vdW-DF2 made the structures and vibrations, from starts that learned potentials proposed, and r²SCAN+rVV10, optB88-vdW and RPBE are single points on those structures. optB88-vdW is close kin to rev-vdW-DF2, so their agreement shows little, and RPBE has no dispersion, so it binds large fragments too weakly. A star marks what is adsorbed. Each fragment is alone in its cell on a clean face, where a film that grows is crowded and rough. Energies are electronic, with no zero-point energy unless they say so. The slab is Ni36Si72, with its lowest 54 atoms held, in a cell of 1.15 nm² by 27.5 Å, with a dipole correction. Its k-mesh is 2×2 shifted for structures and 3×3 shifted for energies, which are extrapolated from a Gaussian smearing of 0.2 eV. Each energy had a search for lower electronic states. rev-vdW-DF2's also tested for a magnet, and the other methods have spin only where it found one. Free molecules and solids were relaxed in rev-vdW-DF2 too, in cells and meshes of their own, and each method has one cutoff for them and the slab. Atoms count as bonded within 1.22 times the sum of their covalent radii plus 0.1 Å, and hollows of different stacking aren't told apart. Wavenumbers are with the slab held still, so by the reduced mass the stretch of a bond to one of its atoms is too low, by up to about half where that atom is much the lighter.", "search": "The learned potential PET-MAD relaxed 112 starts, which were made by docking it at random sites. It then tried 96 changes to the lowest. Another learned potential relaxed 144 more starts. DFT relaxed 3 of the proposed structures.", "known_errors": ["Against 9 binding energies of H, O and small molecules on Ru, Rh and Ir, derived from measurements, the mean absolute error was 0.33 eV (29% of the mean size) in rev-vdW-DF2, 0.49 (43%) in r²SCAN+rVV10, 0.33 (29%) in optB88-vdW and 0.29 (25%) in RPBE. In rev-vdW-DF2, all of them were too strong. RPBE's error is mostly that of NH₃ and two alkanes, which it binds too weakly or not at all. In rev-vdW-DF2, 7 differences between them of over 0.2 eV (0.61 on average) were 25% off, and 100% had the right sign. So rev-vdW-DF2 missed our pass mark (0.2 eV and 25%, with differences under 50% off and 85% right in sign). Trends between faces are barely tested. No measured case had a halogen, a precursor or a large ligand, or was on Mo or a compound.", "A random 75 early fragments were searched again, about three times as hard and from another seed. In rev-vdW-DF2 that found a state over 0.1 eV lower (3% of a mean formation energy) in 6 of them, by at most 0.8 eV. The larger ones among them had had about 50 to 65 starts on PET-MAD, where later ones have 112."], "first_starts_that_became_something_else_on_PET-MAD": {"cyclo[CH(CH2)CH2SiCl]*": 9, "SiClCH(CH2)2*": 5, "SiCH2CHCH2* + Cl*": 3, "[Cl][Si]12[CH2][CH]1[CH2]2*": 1, "others": 1}, "formation_energy_eV": {"reaction": "3 CH4(g) + SiH4(g) + HCl(g) → SiClCH2CHCH2* + 6 H2(g)", "rev-vdW-DF2": 0.87, "r²SCAN+rVV10": 1.05, "optB88-vdW": 0.85, "RPBE": 2.36, "range": "1.51 eV, 118% of their mean size (0.20 eV without RPBE)", "signs": "agree"}, "in_rev-vdW-DF2": {"bonded": "C to 1 Si (×2); Si to 1 Ni and 2 Si", "bonds_to_the_slab_Å": {"C1–Si(s)": [1.98], "C4–Si(s)": [1.97], "Si9–Si(s)": [2.41, 2.5], "Si9–Ni(s)": [2.45]}, "own_bonds_Å": {"C1–C4": 1.57, "C4–C6": 1.54, "C6–Si9": 1.9, "Si9–Cl10": 2.11}, "bader_charge_e": -1.0, "bader_charges_e": {"C1": -0.59, "C4": -0.54, "C6": -0.65, "Si9": 1.41, "Cl10": -0.74}, "work_function_eV": {"clean": 4.74, "with_it": 4.56}, "d_band_centre_of_the_bonded_atoms_when_clean_eV": -2.67, "largest_move_of_a_slab_atom_Å": 0.3, "poses_and_their_eV_above_it_on_the_structures_mesh": [["C to 1 Si (×2); Si to 1 Ni and 2 Si", 0.0], ["C to 1 Si (×2); Si to 1 Ni and 2 Si", 0.23], ["C to 1 Si (×2); Si to 2 Si", 0.29]], "structure_Å": "C1 0.00 0.00 1.82; H2 -0.40 0.75 2.52; H3 -0.28 -0.99 2.23; C4 1.57 0.13 1.79; H5 1.83 1.10 2.24; C6 2.28 -0.99 2.57; H7 3.30 -0.68 2.83; H8 1.76 -1.24 3.51; Si9 2.44 -2.59 1.54; Cl10 2.56 -4.21 2.88; Si(s) -1.04 0.19 0.15; Si(s) 2.38 0.27 0.00; Ni(s) 2.51 -1.96 -0.83; Si(s) 0.61 -3.15 0.07; Si(s) 4.43 -3.08 0.10"}, "run_times": ["a search for a fragment's poses with the learned potential PET-MAD (118 atoms): 962 s on 16 vCPUs (AMD EPYC).", "relaxations with a learned potential, and not DFT (118 atoms): 32 s on one shared H100.", "rev-vdW-DF2 relaxation of a slab, 4 runs (108 to 118 atoms): 33 to 140 s each on 16 vCPUs (AMD EPYC).", "rev-vdW-DF2 single point on a slab, with a search for lower electronic states, 3 runs (108 to 118 atoms): 26 to 310 s each on 16 vCPUs (AMD EPYC).", "r²SCAN+rVV10 single point on a slab, with a search for lower electronic states, 2 runs (108 to 118 atoms): 128 to 241 s each on 16 vCPUs (AMD EPYC).", "optB88-vdW single point on a slab, with a search for lower electronic states, 2 runs (108 to 118 atoms): 47 to 74 s each on 16 vCPUs (AMD EPYC).", "RPBE single point on a slab, with a search for lower electronic states, 2 runs (108 to 118 atoms): 45 to 54 s each on 16 vCPUs (AMD EPYC).", "rev-vdW-DF2 force constants of an adsorbate by finite differences in the DFT code, 2 runs (118 atoms): 445 to 729 s each on 16 vCPUs (AMD EPYC)."]}